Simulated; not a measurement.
{"formula": "NaAgV2O4F4", "space_group": "P2/c", "property": "effective masses", "method": {"name": "r²SCAN without spin–orbit coupling or phonons, as the bare bands' conductivity masses, averaged over each edge's carriers at 300 K", "program": "The DFT code and BoltzTraP2 26.3.1"}, "notes": ["A carrier's mass is the harmonic mean over directions.", "The distance to the next band is the least at one k-point, among the states within 0.1 eV of the edge.", "Values are capped at 50 mₑ. A heavier mass is only rough, and the interpolation's noise can make it far too light.", "Coordinates of k are in the reciprocal axes of the conventional cell.", "The remaining notes are on the crystal's structure and ground state.", "r²SCAN puts Cu's and Ag's filled d levels too high, so such a compound's gap is typically 0.8 to 1.5 eV too narrow, and can close."], "caution": "Some of these results are doubtful; see the notes after them.", "values": {"electron_mass_mₑ": 18, "electron_masses_by_direction_mₑ": {"along c": 9.4, "along b": 19, "along a": "over 50"}, "electron_density_of_states_mass_mₑ": 18, "effective_density_of_conduction_states_at_300_K_per_cm3": 1.9e+21, "conduction_bottom_at": "near k = (0.28, 0.5, −0.22)", "distance_to_the_next_conduction_band_eV": 0.0, "hole_mass_mₑ": 23, "hole_masses_by_direction_mₑ": {"along c": 9.9, "along b": 37, "along a": "over 50"}, "hole_density_of_states_mass_mₑ": 27, "effective_density_of_valence_states_at_300_K_per_cm3": 3.6e+21, "valence_top_at": "near k = (0.47, 0, −0.35)", "distance_to_the_next_valence_band_eV": 0.0}, "structure": {"cell": {"a": 10.233, "b": 5.845, "c": 4.943, "beta": 88.66}, "sites": [["Na", "2e", 0, 0.1749, 0.25], ["Ag", "2f", 0.5, 0.1764, 0.25], ["V", "4g", 0.263, 0.3395, 0.7542], ["O", "4g", 0.3369, 0.4037, 0.063], ["O", "4g", 0.3609, 0.1503, 0.6248], ["F", "4g", 0.1319, 0.1496, 0.8796], ["F", "4g", 0.1411, 0.3945, 0.4647]], "relaxed_in": "r²SCAN", "starting_structure": "a measured one from the Crystallography Open Database"}, "ground_state": {"method": "r²SCAN", "program": "dft", "energy_above_hull_meV_per_atom": 0, "magnetic_order": "none"}, "notes_on_the_results": {"notes": ["Electrons, whose edge lies at a point near k = (0.28, 0.5, −0.22): 9.39 mₑ along c, 18.9 along b and 330 along a, with a harmonic mean of 18.5. Their density-of-states mass, with all bands and valleys, is 17.7 mₑ. At the edge's own wavevector, the next band lies 0.06 eV higher. Among the states within 0.1 eV of the edge, that vertical distance falls to zero.", "Holes, whose edge lies at a point near k = (0.47, 0, −0.35): 9.89 mₑ along c, 37.0 along b and 240 along a, with a harmonic mean of 22.6. Their density-of-states mass, with all bands and valleys, is 27.5 mₑ. At the edge's own wavevector, the next band lies 0.11 eV lower. Among the states within 0.1 eV of the edge, that vertical distance falls to zero."], "on_the_method": {"known_error": "We have no test on bands as narrow as its electrons' and holes', whose masses depend strongly on the functional, and whose real carriers often hop as small polarons."}}, "run_times": {"this_property": ["r²SCAN single point with band energies, 5 runs (24 atoms, 36 k-points): from 10 s (bands at 57 k-points) to 30 s (bands at 320 k-points) on 16 vCPUs (AMD EPYC), summing to 1.8 min.", "r²SCAN single point with band energies (24 atoms, 36 k-points, bands at 2 k-points): 14 s on 4 vCPUs (AMD EPYC).", "BoltzTraP2, band interpolation and Boltzmann transport (24 atoms, 8 bands, 563 irreducible k-points): 5 s on 4 vCPUs (Intel Xeon).", "Together these used 30 vCPU-minutes."]}}